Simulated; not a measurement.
{"formula": "Y4Si3", "space_group": "I-43d", "property": "electron–phonon coupling and superconductivity", "method": {"name": "An attempt at harmonic phonons and their coupling to the electrons by linear response in r²SCAN, without spin–orbit coupling, and then at the isotropic Eliashberg equations, with an assumed μ* of 0.13, the conventional value (arXiv:cond-mat/9604124), which we take at the phonons' root mean square energy", "program": "dft", "known_error": "In our tests on 39 superconductors it gave 0.3 to 5.5 times the measured transition temperature, and typically 1.3 times, on 20 its λ was typically 1.5 times the value inferred from experiment, and a few metals that hardly superconduct, or don't, got transitions of up to 12 K. Those runs had passed the checks that this one failed."}, "notes": ["The DFT code relaxed the crystal again in r²SCAN, where its volume is the same. Linear response gave its harmonic phonons and their coupling to the electrons, on a mesh that stands for a supercell 15 Å wide. The electrons' smearing of 0.4 eV, with which the phonons were calculated, can hide a weak charge-density wave. For the sums over the Fermi surface, the phonons and their coupling were interpolated onto a much denser mesh."], "caution": "Some of these results are doubtful; see the notes after them.", "values": {"electron_phonon_coupling_lambda": null, "superconducting_temperature_K": null}, "structure": {"cell": {"a": 8.795}, "sites": [["Y", "16c", 0.0658, 0.0658, 0.0658], ["Si", "12a", 0.375, 0, 0.25]], "relaxed_in": "r²SCAN", "starting_structure": "a calculated one, made by putting other elements into a structure from the Materials Project or the Crystallography Open Database and relaxing it with the learned potential PET-OMat"}, "ground_state": {"method": "r²SCAN", "program": "dft", "energy_above_hull_meV_per_atom": 6, "magnetic_order": "none"}, "notes_on_the_results": {"notes": ["No value is given. It is a semimetal or a poor metal, with a plasma energy of 0.6 eV in r²SCAN, whose few carriers depend too much on the functional and the mesh.", "The run's numbers follow all the same. They may be far off.", "Coupling: λ = 0.03, with 0.06 states per eV per atom at r²SCAN's Fermi level. The phonons that couple have a logarithmic mean of 18.0 meV and a root mean square of 21.5 meV, so λ⟨ω²⟩ = 16 meV². That product goes inversely as the mass of the atoms that move, so it weighs light atoms most, and compares the strength of scattering only between crystals of like masses. The highest phonon is 38.5 meV.", "Phonons under 18.5 meV give half of λ. By wavevector, the 18% of the zone that couples most strongly gives half. The three lowest of the 42 branches give 10%. By the atoms that move, Y gives 0.02 and Si gives 0.01.", "Transition: the isotropic Eliashberg equations give none down to 0.1 K with an assumed repulsion of μ* = 0.13, or even 0.10.", "The coupling makes the electrons 1 + λ = 1.03 times as heavy, and with that their heat capacity over the temperature is γ = 1.02 mJ/(mol K²) per formula unit. The bands alone give a plasma energy of E = 0.6 eV and a Fermi speed of v = 0.22 × 10⁶ m/s, in the mean over directions. With no isotropic transition, no gap, penetration depth or coherence length is given.", "With an eighth of the points on the mesh for the Fermi surface, λ comes out 3% lower. The density of states on the mesh for the Fermi surface is 8% above the converged one, so λ is probably about as much too high. The figure that is given for the states at the Fermi level is the converged one, and not the mesh's. The phonons' own mesh wasn't refined."]}, "run_times": {"this_property": ["r²SCAN single point, 2 runs (14 atoms): 4 s (3×3×3 k-mesh) and 13 s (7×7×7 k-mesh) on 4 vCPUs (Intel Xeon 6975P-C).", "r²SCAN relaxation (14 atoms, 5×5×5 k-mesh, 2 steps): 18 s on 4 vCPUs (Intel Xeon Platinum 8488C).", "r²SCAN DFPT electron–phonon coupling with its ground state, Boltzmann resistivity and Eliashberg equations (14 atoms, 4×4×4 k-mesh, 2×2×2 q-mesh, 12×12×12 fine k- and q-mesh): 75 min on 16 vCPUs (AMD EPYC).", "Together these used 20 vCPU-hours."]}}